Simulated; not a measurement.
{"formula": "Ca4As2O", "space_group": "I4/mmm", "property": "elastic stiffness", "method": {"name": "r²SCAN, from the stresses under strains of about 1% with the atoms relaxed, at 0 K", "program": "dft", "known_error": "In our tests of r²SCAN on semiconductors and insulators without moments, the bulk modulus was typically 6% from the measured one (167 crystals), and the shear modulus 4%, mostly too high (57)."}, "notes": ["The constants are the independent ones, in Voigt's notation, with x along a and y in the plane of a and b.", "The first three moduli are a polycrystal's, as Hill's means of Reuss's and Voigt's bounds, and they give the sound speeds and the Debye temperature. The hydrostatic bulk modulus is a single crystal's, in the limit of zero pressure. The minimum conductivity is Cahill's estimate of what vibrations alone would carry in the same solid fully disordered, at high temperature, and isn't the crystal's.", "An elastically stable crystal can still have unstable vibrations.", "The remaining notes are on the crystal's structure and ground state.", "The gap in r²SCAN is typically 20 to 30% too narrow, by our tests."], "values": {"bulk_modulus_GPa": 62.5, "shear_modulus_GPa": 45.9, "young_modulus_GPa": 111, "poisson_ratio": 0.2, "elastically_stable": true, "elastic_constants_GPa": {"C11": 138, "C12": 22.4, "C13": 30.4, "C33": 119, "C44": 41.8, "C66": 43.3}, "density_g_per_cm3": 3.42, "hydrostatic_bulk_modulus_GPa": 62.4, "bulk_modulus_bounds_GPa": [62.4, 62.5], "shear_modulus_bounds_GPa": [45.5, 46.3], "universal_anisotropy_index": 0.08, "bulk_over_shear_modulus": 1.36, "young_moduli_along_x_y_z_GPa": [129, 129, 108], "linear_compressibilities_along_x_y_z_per_TPa": [5.13, 5.13, 5.76], "longitudinal_sound_speed_km_per_s": 6.01, "transverse_sound_speed_km_per_s": 3.66, "mean_sound_speed_km_per_s": 4.04, "debye_temperature_K": 426, "minimum_lattice_thermal_conductivity_W_per_m_K": 0.93}, "structure": {"cell": {"a": 4.535, "c": 15.385}, "sites": [["Ca", "4c", 0, 0.5, 0], ["Ca", "4e", 0, 0, 0.1713], ["As", "4e", 0, 0, 0.363], ["O", "2a", 0, 0, 0]], "relaxed_in": "r²SCAN", "starting_structure": "a calculated one from the Materials Project"}, "ground_state": {"method": "r²SCAN", "program": "dft", "energy_above_hull_meV_per_atom": 0, "magnetic_order": "none"}, "run_times": {"this_property": ["r²SCAN relaxation in a fixed cell for the elastic constants, 2 runs (7 atoms, 147 k-points, 5 steps): 10 to 19 s each on 16 vCPUs (AMD EPYC).", "r²SCAN relaxation in a fixed cell for the elastic constants, 3 runs (7 atoms, 147 k-points): from 18 s (3 steps) to 36 s (4 steps) on 4 vCPUs (Intel Xeon), summing to 84 s.", "Together these used 13 vCPU-minutes."]}}